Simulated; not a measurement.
{"formula": "SrAs", "space_group": "Immm", "property": "orbital make-up of the electronic states", "method": {"name": "r²SCAN+rVV10, with Löwdin's projections of the states", "program": "our DFT code", "known_error": "In our tests on 61 crystals, our DFT code and VASP agreed within 0.05 eV on a centre and 1 point on a share nine times in ten, but another choice of orbitals often changes a share by 10 to 60% of itself, and typically moves a centre by 0.1 eV, or by 0.3 for an early metal's d and 0.7 for a metal's p."}, "notes": ["Our DFT code projects the states on free atoms' orbitals, made orthogonal by Löwdin's method, and our own script averages over energy, so counts and shares are approximate.", "A shell's centre is the mean energy of the middle 80% of its filled states, over all its element's atoms, and its marks are the means around their 10% and 90% points. Its count includes its share of the bonds, so a formally empty shell has one too.", "Energies are from the valence-band top, and states are counted down to −17 eV. A shell may have gaps between its marks, so its centre is a mean and needn't be a level. Weight in a distant band can pull a mark far out, and the centre too.", "The shares of the highest filled and the lowest empty state are means over any states that are degenerate with them. Those within 0.3 eV can differ, since a flatter band nearby can outweigh that state.", "The rest of the states lies in shells that aren't named, such as most elements' outer s, or in no orbital, as between the atoms. Most metals' empty p shells aren't projected on, so their neighbours' counts and shares take in part of that weight.", "The empty d shell of Sr is projected on for the shares, and not for the counts.", "The d shell of Sr is wide enough to take in part of the neighbours' states, so its weight in the filled states can be too high."], "caution": "The crystal's structure or ground state is in some doubt; see the notes after the results.", "values": {"filled_shells": {"As 4s": {"electrons_per_atom": 1.7, "centre_eV": -10.63, "lower_mark_eV": -12.1, "upper_mark_eV": -8.7}, "As 4p": {"electrons_per_atom": 4.5, "centre_eV": -2.54, "lower_mark_eV": -4.2, "upper_mark_eV": -1.1}}, "shares_within_0.3_eV_of_the_valence_band_top_percent": {"As 4p": 87, "Sr 4d": 12, "the rest": 1}, "shares_within_0.3_eV_of_the_conduction_band_bottom_percent": {"As 4p": 45, "Sr 4d": 29, "As 4s": 13, "the rest": 14}, "shares_of_the_highest_filled_state_percent": {"As 4p": 94, "Sr 4d": 5, "the rest": 1}, "shares_of_the_lowest_empty_state_percent": {"As 4p": 39, "Sr 4d": 26, "As 4s": 17, "the rest": 18}}, "structure": {"cell": {"a": 4.624, "b": 6.774, "c": 8.25}, "sites": [["Sr", "4i", 0, 0, 0.2771], ["As", "4g", 0, 0.3164, 0]], "relaxed_in": "r²SCAN+rVV10", "starting_structure": "a calculated one from the Alexandria database"}, "ground_state": {"method": "r²SCAN+rVV10", "program": "our DFT code", "energy_above_hull_meV_per_atom": 92, "magnetic_order": "none"}, "notes_on_the_results": {"notes": ["The remaining notes are on the crystal's structure and ground state.", "The crystal lies 92 meV per atom above another structure of this formula, one from the Materials Project in space group P-62m.", "In r²SCAN+rVV10, a gap as narrow as this crystal's is often half the real one, or less."]}, "run_times": {"this_property": ["Our DFT code, r²SCAN+rVV10 single point with density of states, 2 runs (4 atoms, 9×9×9 k-mesh, 15×15×15 k-mesh for the density of states): 20 to 24 s each on 16 vCPUs (Intel Xeon).", "Of these, the runs added for the analysis of the shells (methods run: r²SCAN+rVV10) used 5.3 vCPU-minutes.", "Of these, the runs added for the analysis of the band edges (methods run: r²SCAN+rVV10) used 6.4 vCPU-minutes.", "A calculation may also rest on runs that weren't added for it."]}}